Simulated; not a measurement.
{"formula": "MgScInCl6", "space_group": "P-31c", "property": "electric field gradients and quadrupole couplings", "method": {"name": "r²SCAN+rVV10", "program": "dft", "known_error": "In our tests on 74 crystals, 83 quadrupole couplings of various elements lay typically 10% from the measured ones, and within 25% four times in five, though small ones can be far off."}, "notes": ["The gradients are for atoms at rest. Vzz is the tensor's principal value of largest size. A coupling is the size of eQVzz/h, for the isotope's tabulated quadrupole moment Q (Stone, IAEA, INDC(NDS)-0833, 2021).", "Spin–orbit coupling is left out, which can move the gradients at and beside In. In our tests it moved some heavy elements' by next to nothing, and Bi's in Bi₂Se₃ by over half.", "The remaining notes are on the crystal's structure and ground state.", "The gap of a halide in r²SCAN+rVV10 is typically 25 to 35% too narrow, by our tests."], "values": {"sites": {"Mg": {"Vzz_1e21_V_per_m2": -0.03, "asymmetry": 0.0, "isotope": "25Mg", "quadrupole_coupling_size_MHz": 0.145, "highest_NQR_line_MHz": 0.043}, "Sc": {"Vzz_1e21_V_per_m2": 0.0}, "In": {"Vzz_1e21_V_per_m2": -1.71, "asymmetry": 0.0, "isotope": "115In", "quadrupole_coupling_size_MHz": 31.9, "highest_NQR_line_MHz": 5.32}, "Cl": {"Vzz_1e21_V_per_m2": -5.35, "asymmetry": 0.37, "Vzz_axis": "at 85° to its shortest bond (to Sc)", "isotope": "35Cl", "quadrupole_coupling_size_MHz": 10.6, "highest_NQR_line_MHz": 5.4}}}, "structure": {"cell": {"a": 6.485, "c": 13.614}, "sites": [["Mg", "2c", "1/3", "2/3", 0.25], ["Sc", "2d", "2/3", "1/3", 0.25], ["In", "2b", 0, 0, 0], ["Cl", "12i", 0.0008, 0.3738, 0.6449]], "relaxed_in": "r²SCAN+rVV10", "starting_structure": "a calculated one from the Alexandria database"}, "ground_state": {"method": "r²SCAN+rVV10", "program": "dft", "energy_above_hull_meV_per_atom": 16, "magnetic_order": "none"}, "notes_on_the_results": {"notes": ["By Löwdin's projections, Cl's p orbital along the axis of Vzz holds 1.91 electrons, and the two across it 1.82 each on average. These counts move charge from anions to cations, so they compare only between sites with like neighbours, and to about 0.03 electron. In our tests an imbalance of under 0.2 electron followed the gradient poorly.", "At Sc, Vzz is under 0.005 in size, and is counted as zero."]}, "run_times": {"this_property": ["r²SCAN+rVV10 single point with electric field gradients (18 atoms, 108 k-points): 7 s on 16 vCPUs (Intel Xeon).", "r²SCAN+rVV10 single point (18 atoms, 108 k-points): 16 s on 16 vCPUs (Intel Xeon).", "Together these used 6.1 vCPU-minutes."]}}